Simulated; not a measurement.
{"formula": "C6H6CuN5", "space_group": "Pmmn", "property": "relaxed structure and formation energy", "method": {"name": "r²SCAN+rVV10", "program": "dft", "known_error": "On molecular and organic crystals with hydrogen in our tests, none with a Hubbard U, it put 14 formation energies 0.1 eV per atom below their measured enthalpies, and made volumes 5% too small, on average. Its competing phases and elements may have used any of our builds. Put on one zero, their energies agreed within 0.13 meV per atom in nine of ten, but about one magnetic run in fifty ended in another state."}, "notes": ["The hull is built from a list of measured and predicted phases of these elements, in the same method. Most of those were relaxed by a learned potential and then loosely by DFT, which in a few left the potential's cell as it was.", "In our tests the cohesive energies of 22 transition metals missed by 0.4 eV per atom on average, and a compound carries its elements' errors in proportion.", "The formation energy leaves out zero-point energy, which matters with so much hydrogen.", "An organic compound can lie far above the hull and still keep, since its bonds change only over high barriers.", "The groups are judged by their atoms' distances, and leave out bonds to metals.", "A label such as C1 counts that element's sites, in the structure's order.", "The formation energy is relative to fcc Cu, graphite, N₂ molecules and H₂ molecules.", "Our list of phases has no other structure of this formula, so none was compared.", "The gap in r²SCAN+rVV10 is typically 20 to 30% too narrow, by our tests."], "caution": "Some of these results are doubtful; see the notes after them.", "values": {"formation_energy_eV_per_atom": 0.096, "energy_above_hull_meV_per_atom": 281, "cohesive_energy_eV_per_atom": 4.81, "band_gap_eV": 3.47, "gap_is_direct": true, "least_direct_gap_eV": 3.47, "density_g_per_cm3": 1.7, "volume_Å3_per_atom": 11.47, "magnetic_order": "none", "covalent_groups_of_non_metals_per_formula_unit": {"C2H3N": 2, "C2N3": 1}, "dimensions_of_bonding": 1, "is_polar": false, "nearest_neighbours_Å": {"C–H": 1.09, "C–N": 1.15, "Cu–N": 1.94}, "neighbours": {"Cu": "4 N (2 at 1.94 and 2 at 1.95 Å) [CuN₄ tetrahedron, angles 100 to 113°]", "C1": "1 N at 1.15 Å and 1 C at 1.44 Å (N–C–C 179°)", "C2": "3 H at 1.09 Å and 1 C at 1.44 Å", "C3": "2 N at 1.17 and 1.30 Å (176° apart)", "N1": "2 C at 1.30 Å (120° apart)", "N2 and N3": "1 C at 1.15 to 1.17 Å and 1 Cu at 1.94 to 1.95 Å (C–N–Cu 166 to 170°)", "H1 and H2": "1 C at 1.09 Å"}, "lowest_mixture_of_other_formulas": [{"formula": "C3H6N6", "space_group": "P2_1/c", "share_of_atoms": 0.625, "formation_energy_eV_per_atom": -0.23}, {"formula": "C", "share_of_atoms": 0.208}, {"formula": "NH3", "space_group": "P2_13", "share_of_atoms": 0.111, "formation_energy_eV_per_atom": -0.365, "structure_is_from": "the Materials Project"}, {"formula": "Cu", "share_of_atoms": 0.056}], "energy_above_that_mixture_meV_per_atom": 281}, "measured": ["Measured at 100 K: a = 7.522 Å, b = 10.531 Å and c = 5.538 Å (Oelkers et al., Acta Crystallographica E, 2011; COD 2232769). The relaxed volume is 5.9% smaller. In the measured cell, the relaxed fractional coordinates put every atom but H within 0.06 Å of its measured place, and every H within 0.18 Å. A measured place of H is often rough, above all where it was found with X-rays, which hardly see H and put it too near the atom that it is bonded to.", "Measured: volume 12.19 Å³/atom (100 K, diffraction)."], "structure": {"origin_choice": 2, "cell": {"a": 7.444, "b": 10.168, "c": 5.455}, "sites": [["Cu", "2a", 0.25, 0.25, 0.1265], ["C", "4e", 0.25, 0.0363, 0.526], ["C", "4e", 0.25, 0.5452, 0.7416], ["C", "4f", 0.5994, 0.25, 0.8174], ["N", "2b", 0.25, 0.75, 0.3016], ["N", "4e", 0.25, 0.1029, 0.3545], ["N", "4f", 0.041, 0.25, 0.913], ["H", "4e", 0.25, 0.0177, 0.9043], ["H", "8g", 0.1303, 0.6073, 0.7431]], "relaxed_in": "r²SCAN+rVV10", "before_relaxation": {"source": "a measured one from the Crystallography Open Database", "space_group": "Pmmn", "origin_choice": 2, "cell": {"a": 7.522, "b": 10.531, "c": 5.538}, "sites": [["Cu", "2a", 0.25, 0.25, 0.1225], ["C", "4e", 0.25, 0.0405, 0.527], ["C", "4e", 0.25, 0.5397, 0.7413], ["C", "4f", 0.6013, 0.25, 0.8221], ["N", "2b", 0.25, 0.75, 0.3017], ["N", "4e", 0.25, 0.1042, 0.3598], ["N", "4f", 0.0346, 0.25, 0.919], ["H", "4e", 0.25, 0.0137, 0.8861], ["H", "8g", 0.1438, 0.5937, 0.7407]]}}, "notes_on_the_results": {"notes": ["DFT reaches this structure both by itself and after a learned potential has taken the relaxation's first steps. No distortion of lower symmetry was looked for, except any that an order of spins or orbitals brings, so the crystal may be unstable against one.", "In a separate calculation of its elastic constants at 0 K, a strain lowered the structure's energy, so it came out mechanically unstable. These values are for it undistorted.", "Its volume ends 6% smaller than in the measured structure from which it began. The calculation leaves out thermal and zero-point expansion.", "The strongest bonds, judged by their lengths, form chains, and the shortest contact between those is N–H at 2.60 Å. Between atoms other than H it is C–N at 3.16 Å.", "The relaxed crystal is itself among the listed phases, and the Materials Project or the COD lists a sample in its space group.", "No moments survive from a start with parallel spins.", "The band gap is direct, at Γ."]}, "run_times": {"relaxation_and_ground_state": ["The learned potential PET-MAD, first guess at the structure, which DFT may not use (36 atoms): 21 s on 4 vCPUs (Intel Xeon).", "r²SCAN+rVV10 single point, 2 runs (36 atoms, 24 k-points, spin-polarised): 11 s each on 16 vCPUs (AMD EPYC).", "r²SCAN+rVV10 relaxation, 5 runs (36 atoms): from 9 s (24 k-points, 2 steps) to 23 s (24 k-points, 12 steps) on 16 vCPUs, summing to 84 s.", "r²SCAN+rVV10 single point with band energies, 2 runs (36 atoms, 24 k-points): 6 s (bands at 4 k-points) and 14 s (bands at 57 k-points) on 16 vCPUs (AMD EPYC).", "Together these used 35 vCPU-minutes."]}}